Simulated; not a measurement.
{"formula": "Ba2Zr2O5", "space_group": "P4/mmm", "property": "plasma frequency and Fermi velocity", "method": {"name": "r²SCAN", "program": "The DFT code and BoltzTraP2 26.3.1", "known_error": "In our tests on 28 metals, its plasma frequencies missed the measured ones by 13% in the median and were mostly too high, most of all in the magnets Fe and FeSn, at 1.7 and 2.6 times the measured."}, "notes": ["BoltzTraP2 interpolated the bands from 5819 irreducible k-points. The sums over the Fermi surface are at 300 K, without spin–orbit coupling. The plasma frequency is Drude's, unscreened. All electrons are taken to have one mean free path λ, which isn't calculated. Correlations that make electrons heavier are left out."], "caution": "Some of these results are doubtful; see the notes after them.", "structure": {"cell": {"a": 4.203, "c": 8.315}, "sites": [["Ba", "1a", 0, 0, 0], ["Ba", "1b", 0, 0, 0.5], ["Zr", "2h", 0.5, 0.5, 0.2527], ["O", "1c", 0.5, 0.5, 0], ["O", "4i", 0, 0.5, 0.2549]], "relaxed_in": "r²SCAN", "starting_structure": "a calculated one from the Alexandria database"}, "values": {"plasma_frequency_eV": 0.84, "rms_fermi_velocity_1e5_m_per_s": 3.2, "resistivity_times_mean_free_path_1e-16_ohm_m2": 238, "lowest_plasma_frequency_eV": 0.8, "highest_plasma_frequency_eV": 0.86, "resistivity_times_mean_free_path_along_best_axis_1e-16_ohm_m2": 228, "resistivity_times_mean_free_path_along_worst_axis_1e-16_ohm_m2": 262}, "ground_state": {"method": "r²SCAN", "program": "dft", "energy_above_hull_meV_per_atom": 95, "magnetic_order": "none"}, "notes_on_the_results": {"notes": ["The plasma frequency is 0.86 eV in the ab plane and 0.80 along c, with a root mean square of 0.84. On their own k-mesh, these sums have 0.043 states per eV and atom at the Fermi level.", "The resistivity times λ is 228 × 10⁻¹⁶ Ω m² in the ab plane and 262 along c, with a harmonic mean of 238.", "In this method it has few carriers, whose number rests on a slight overlap of the bands, so these figures are only rough.", "The remaining notes are on the crystal's structure and ground state.", "The ground state's bands, in r²SCAN, touch or overlap only slightly, and that functional can close a real gap."]}, "run_times": {"this_property": ["r²SCAN single point with band energies (9 atoms, 294 k-points, bands at 60 k-points): 14 s on 4 vCPUs (AMD EPYC).", "r²SCAN single point with band energies, 12 runs (9 atoms, 294 k-points): from 8 s (bands at 320 k-points) to 1.8 min (bands at 1,940 k-points) on 16 vCPUs (AMD EPYC), summing to 4.6 min.", "BoltzTraP2, band interpolation and Boltzmann transport, 5 runs (9 atoms, 5 bands): from 2 s (147 irreducible k-points) to 42 s (2,176 irreducible k-points) on 4 vCPUs (AMD EPYC), summing to 59 s.", "BoltzTraP2, band interpolation and Boltzmann transport (9 atoms, 5 bands, 5,819 irreducible k-points): 2.6 min on 32 vCPUs (Intel Xeon).", "Together these used 2.7 vCPU-hours."]}}